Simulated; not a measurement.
{"formula": "Mg3HgCl8", "space_group": "R-3m", "property": "effective masses", "method": {"name": "r²SCAN+rVV10 without spin–orbit coupling or phonons, as the bare bands' conductivity masses, averaged over each edge's carriers at 300 K", "program": "The DFT code and BoltzTraP2 26.3.1", "known_error": "In our tests against HSE06 with spin–orbit coupling, r²SCAN's mean masses were 8% off for the electrons of 12 semiconductors and 13% off for the holes of nine, which were mostly too light."}, "notes": ["A carrier's mass is the harmonic mean over directions.", "The distance to the next band is the least at one k-point, among the states within 0.1 eV of the edge.", "Spin–orbit coupling on its heavy atoms can change the masses markedly.", "Coordinates of k are in the reciprocal axes of the conventional cell.", "The remaining notes are on the crystal's structure and ground state.", "The gap of a halide in r²SCAN+rVV10 is typically 25 to 35% too narrow, by our tests."], "structure": {"cell": {"a": 7.403, "c": 17.526}, "sites": [["Mg", "9d", 0.5, 0, 0.5], ["Hg", "3b", 0, 0, 0.5], ["Cl", "6c", 0, 0, 0.2446], ["Cl", "18h", 0.1576, 0.8424, 0.0867]], "relaxed_in": "r²SCAN+rVV10", "starting_structure": "a calculated one from the Alexandria database"}, "values": {"electron_mass_mₑ": 0.5, "electron_masses_by_direction_mₑ": {"in the ab plane": 0.43, "along c": 0.76}, "electron_density_of_states_mass_mₑ": 0.5, "effective_density_of_conduction_states_at_300_K_per_cm3": 9e+18, "conduction_bottom_at": "Γ", "distance_to_the_next_conduction_band_eV": 2.87, "hole_mass_mₑ": 1.8, "hole_masses_by_direction_mₑ": {"in the ab plane": 1.6, "along c": 2.7}, "hole_density_of_states_mass_mₑ": 7.1, "effective_density_of_valence_states_at_300_K_per_cm3": 4.7e+20, "valence_top_at": "zone-boundary point k = (0, 0.5, 1)", "distance_to_the_next_valence_band_eV": 0.0}, "ground_state": {"method": "r²SCAN+rVV10", "program": "dft", "energy_above_hull_meV_per_atom": 22, "magnetic_order": "none"}, "notes_on_the_results": {"notes": ["The remaining notes are on the crystal's structure and ground state.", "The crystal's relaxation began in space group C2/m with 12 atoms in the primitive cell, and ended within 0.03 Å of the higher symmetry of space group R-3m."]}, "run_times": {"this_property": ["r²SCAN+rVV10 single point with band energies, 6 runs (12 atoms, 36 k-points): from 6 s (bands at 57 k-points) to 30 s (bands at 320 k-points) on 16 vCPUs (Intel Xeon), summing to 1.8 min.", "BoltzTraP2, band interpolation and Boltzmann transport (12 atoms, 3 bands, 750 irreducible k-points): 23 s on 4 vCPUs (Intel Xeon).", "Together these used 30 vCPU-minutes."]}}